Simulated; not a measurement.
{"formula": "LiBH4·H2O", "space_group": "P2_1/c", "property": "band gap", "method": {"name": "HSE06, without phonons or spin–orbit coupling, but for the values that name the coupling", "program": "dft"}, "notes": ["HSE06's band edges were sought on its k-mesh, at points where the ground state's bands lie at or near their edges, and where its own levels pointed to a narrower gap. So a place that symmetry doesn't fix is usually taken from those bands, and is only rough.", "Coordinates of k are in the reciprocal axes of the conventional cell."], "values": {"band_gap_eV": 7.96, "gap_type": "indirect", "valence_top_at": "near k = (0.43, 0.29, 0.09)", "conduction_bottom_at": "Γ", "least_direct_gap_eV": 8.03, "least_direct_gap_at": "Γ", "band_gap_with_spin_orbit_eV": 7.96}, "structure": {"cell": {"a": 5.96, "b": 6.056, "c": 9.744, "beta": 115.17}, "sites": [["Li", "4e", 0.0025, 0.0701, 0.3623], ["H", "4e", 0.0072, 0.0991, 0.8111], ["H", "4e", 0.2062, 0.2043, 0.1053], ["H", "4e", 0.2689, 0.5805, 0.6267], ["H", "4e", 0.2954, 0.7137, 0.2926], ["H", "4e", 0.3152, 0.0365, 0.3298], ["H", "4e", 0.3774, 0.0979, 0.6239], ["B", "4e", 0.2185, 0.6071, 0.7345], ["O", "4e", 0.2028, 0.139, 0.5804]], "relaxed_in": "r²SCAN+rVV10", "starting_structure": "a calculated one from the Materials Cloud three-dimensional crystals database, as copied in the data set Massive Atomic Diversity"}, "ground_state": {"method": "r²SCAN+rVV10", "program": "dft", "energy_above_hull_meV_per_atom": 86, "band_gap_eV": 6.99, "magnetic_order": "none"}, "notes_on_the_results": {"notes": ["Spin–orbit coupling doesn't change the gap in r²SCAN on this structure, and so is taken not to change HSE06's."], "on_the_method": {"known_error": "In our tests on 19 crystals other than halides to which it gave over 6 eV, HSE06 missed the measured gap, mostly an edge of absorption, by 0.65 eV on average, and was usually too narrow."}}, "run_times": {"this_property": ["HSE06 single point with band energies (36 atoms, 18 k-points, bands at 7 k-points): 21 s on 16 vCPUs (AMD EPYC).", "r²SCAN single point (36 atoms, 36 k-points): 13 s on 4 vCPUs (AMD EPYC).", "r²SCAN single point (36 atoms, 120 k-points): 10 s on 16 vCPUs (AMD EPYC).", "r²SCAN single point with band energies, 2 runs (36 atoms, 36 k-points): 7 s (bands at 20 k-points) and 21 s (bands at 92 k-points) on 16 vCPUs (AMD EPYC).", "r²SCAN+SOC single point with band energies (36 atoms, 36 k-points, with a search for the band edges over many further k-points): 11 s on 16 vCPUs (AMD EPYC).", "Together these used 20 vCPU-minutes.", "Of these, the runs added for a study of the band edges with spin–orbit coupling (methods run: r²SCAN, r²SCAN+SOC) used 14 vCPU-minutes.", "A calculation may also rest on runs that weren't added for it."]}}